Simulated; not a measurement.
{"formula": "CeCoFe2O6", "space_group": "Pnn2", "property": "a calculation that gave no result", "of": {"calculation": "magnetocrystalline anisotropy", "settings": {"functional": "r2SCAN", "self-consistent": false}}, "method": {"name": "magnetocrystalline anisotropy, for the crystal as relaxed in r²SCAN+U (U = 1 eV on Ce, 2.3 eV on Co and 2.5 eV on Fe)", "program": "dft"}, "notes": ["The remaining notes are on the crystal's structure and ground state.", "In our tests on oxides, the gap in r²SCAN with a U missed measured ones by 0.5 eV on average, and was about as often too wide as too narrow.", "r²SCAN+U can choose the wrong magnetic order, or give one to a crystal that really has none."], "structure": {"cell": {"a": 5.079, "b": 5.4, "c": 8.769}, "sites": [["Ce", "2a", 0, 0, 0], ["Co", "2a", 0, 0, 0.3928], ["Fe", "2b", 0, 0.5, 0.1957], ["Fe", "2b", 0, 0.5, 0.8052], ["O", "4c", 0.1982, 0.3562, 0.0108], ["O", "4c", 0.2302, 0.8158, 0.2], ["O", "4c", 0.236, 0.2942, 0.3335]], "relaxed_in": "r²SCAN+U (U = 1 eV on Ce, 2.3 eV on Co and 2.5 eV on Fe)", "starting_structure": "a calculated one from the Alexandria database"}, "ground_state": {"method": "r²SCAN+U", "program": "dft", "energy_above_hull_meV_per_atom": 190, "magnetic_order": "ferrimagnetic"}, "notes_on_the_results": {"notes": ["The anisotropy is not settled, since the spins' response to spin–orbit coupling comes out unstable. An unstable response may be the method's fault, or the calculated collinear order may be no minimum.", "The remaining notes are on the crystal's structure and ground state.", "The crystal's relaxation began in space group P2_1/c with 20 atoms in the primitive cell, and didn't keep that symmetry."]}, "run_times": {"this_calculation": ["r²SCAN single point with force-theorem magnetic anisotropy, stopped by an error, 3 runs (20 atoms, 48 k-points, spin-polarised): 70 s to 2.2 min each on 16 vCPUs (Intel Xeon), summing to 5.0 min."]}}